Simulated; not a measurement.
{"formula": "MgIn9Ga2", "space_group": "P4/mmm", "property": "orbital make-up of the electronic states", "method": {"name": "r²SCAN, with Löwdin's projections of the states", "program": "our DFT code", "known_error": "In our tests on 61 crystals, our DFT code and VASP agreed within 0.05 eV on a centre and 1 point on a share nine times in ten, but another choice of orbitals often changes a share by 10 to 60% of itself, and typically moves a centre by 0.1 eV, or by 0.3 for an early metal's d and 0.7 for a metal's p."}, "notes": ["Our DFT code projects the states on free atoms' orbitals, made orthogonal by Löwdin's method, and our own script averages over energy, so counts and shares are approximate.", "A shell's centre is the mean energy of the middle 80% of its filled states, over all its element's atoms, and its marks are the means around their 10% and 90% points. Its count includes its share of the bonds, so a formally empty shell has one too.", "Energies are from the Fermi level, and states are counted down to −17 eV. A shell may have gaps between its marks, so its centre is a mean and needn't be a level. Weight in a distant band can pull a mark far out, and the centre too.", "Densities of states are of both spins, and are converged to about 5%, except beside narrow peaks and in dips. Those at the Fermi level are averaged over about 0.1 eV, so beside a steep edge they take in its tail.", "The rest of the states lies in shells that aren't named, such as most elements' outer s, or in no orbital, as between the atoms. Most metals' empty p shells aren't projected on, so their neighbours' counts and shares take in part of that weight.", "These states are calculated without spin–orbit coupling, which would split In 5p."], "values": {"filled_shells": {"In 5s": {"electrons_per_atom": 1.3, "centre_eV": -4.7, "lower_mark_eV": -8.7, "upper_mark_eV": -1.0}, "In 5p": {"electrons_per_atom": 1.8, "centre_eV": -3.69, "lower_mark_eV": -8.0, "upper_mark_eV": -0.6}, "Ga 4s": {"electrons_per_atom": 1.5, "centre_eV": -4.83, "lower_mark_eV": -8.7, "upper_mark_eV": -1.1}, "Ga 4p": {"electrons_per_atom": 1.7, "centre_eV": -3.57, "lower_mark_eV": -8.0, "upper_mark_eV": -0.6}}, "states_at_the_fermi_level_per_eV_per_atom": 0.37, "mean_states_per_eV_per_atom_in_ranges_from_the_fermi_level": {"−1.5 to 0 eV": 0.42, "−0.3 to 0 eV": 0.37, "0 to 0.3 eV": 0.39, "0 to 1.5 eV": 0.44}, "shares_at_the_fermi_level_percent": {"In 5p": 52, "In 5s": 25, "Ga 4p": 12, "Ga 4s": 5, "the rest": 6}, "states_at_the_fermi_level_per_eV_per_atom_of_its_element": {"In 5s": 0.12, "In 5p": 0.26, "Ga 4s": 0.11, "Ga 4p": 0.27}}, "structure": {"cell": {"a": 4.579, "c": 13.912}, "sites": [["Mg", "1a", 0, 0, 0], ["In", "1c", 0.5, 0.5, 0], ["In", "2e", 0, 0.5, 0.5], ["In", "2h", 0.5, 0.5, 0.3317], ["In", "4i", 0, 0.5, 0.1668], ["Ga", "2g", 0, 0, 0.3348]], "relaxed_in": "r²SCAN", "starting_structure": "a calculated one from the Alexandria database"}, "ground_state": {"method": "r²SCAN", "program": "our DFT code", "energy_above_hull_meV_per_atom": 71, "magnetic_order": "none"}, "notes_on_the_results": {"notes": ["Within 1.5 eV of the Fermi level the density of states, per eV and atom and averaged over about 0.1 eV, is lowest (0.36) at −0.05 eV."]}, "run_times": {"this_property": ["Our DFT code, r²SCAN single point with density of states (12 atoms, 192 k-points, 980-point k-mesh for the density of states): 14 s on 16 vCPUs (AMD EPYC)."]}}